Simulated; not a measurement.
{"formula": "Mg2Cu9In", "space_group": "R-3m", "property": "orbital make-up of the electronic states", "method": {"name": "r²SCAN, with Löwdin's projections of the states", "program": "our DFT code", "known_error": "In our tests on 61 crystals, our DFT code and VASP agreed within 0.05 eV on a centre and 1 point on a share nine times in ten, but another choice of orbitals often changes a share by 10 to 60% of itself, and typically moves a centre by 0.1 eV, or by 0.3 for an early metal's d and 0.7 for a metal's p."}, "notes": ["Our DFT code projects the states on free atoms' orbitals, made orthogonal by Löwdin's method, and our own script averages over energy, so counts and shares are approximate.", "A shell's centre is the mean energy of the middle 80% of its filled states, over all its element's atoms, and its marks are the means around their 10% and 90% points. Its count includes its share of the bonds, so a formally empty shell has one too.", "Energies are from the Fermi level, and states are counted down to −12 eV, or −17 for In 5s and In 5p. A shell may have gaps between its marks, so its centre is a mean and needn't be a level. Weight in a distant band can pull a mark far out, and the centre too.", "Densities of states are of both spins, and are converged to about 5%, except beside narrow peaks and in dips. Those at the Fermi level are averaged over about 0.1 eV, so beside a steep edge they take in its tail.", "These states are calculated without spin–orbit coupling, which would split In 5p."], "caution": "Some of these results are doubtful; see the notes after them.", "values": {"filled_shells": {"Cu 3d": {"electrons_per_atom": 9.8, "centre_eV": -3.16, "lower_mark_eV": -4.5, "upper_mark_eV": -2.0}, "In 5s": {"electrons_per_atom": 1.4, "centre_eV": -5.63, "lower_mark_eV": -8.6, "upper_mark_eV": -1.1}, "In 5p": {"electrons_per_atom": 2.7, "centre_eV": -3.48, "lower_mark_eV": -6.8, "upper_mark_eV": -0.4}}, "states_at_the_fermi_level_per_eV_per_atom": 0.36, "mean_states_per_eV_per_atom_in_ranges_from_the_fermi_level": {"−1.5 to 0 eV": 0.35, "−0.3 to 0 eV": 0.34, "0 to 0.3 eV": 0.4, "0 to 1.5 eV": 0.28}, "shares_at_the_fermi_level_percent": {"Cu 3d": 22, "In 5p": 16, "In 5s": 3, "the rest": 59}, "states_at_the_fermi_level_per_eV_per_atom_of_its_element": {"Cu 3d": 0.11, "In 5s": 0.13, "In 5p": 0.7}}, "structure": {"cell": {"a": 4.89, "c": 24.118}, "sites": [["Mg", "6c", 0, 0, 0.3565], ["Cu", "3a", 0, 0, 0], ["Cu", "6c", 0, 0, 0.1667], ["Cu", "18h", 0.1652, 0.8348, 0.7485], ["In", "3b", 0, 0, 0.5]], "relaxed_in": "r²SCAN", "starting_structure": "a calculated one from the Alexandria database"}, "ground_state": {"method": "r²SCAN", "program": "our DFT code", "energy_above_hull_meV_per_atom": 61, "magnetic_order": "none"}, "notes_on_the_results": {"notes": ["Within 1.5 eV of the Fermi level the density of states, per eV and atom and averaged over about 0.1 eV, is highest (0.44) at the lower end of that range. Within 1.5 eV of the Fermi level it is lowest (0.18) at +1.25 eV.", "The rest of the states lies in shells that aren't named, such as most elements' outer s, or in no orbital, as between the atoms. At the Fermi level it is so large that the named shells are a poor description. Most metals' empty p shells aren't projected on, so their neighbours' counts and shares take in part of that weight."]}, "run_times": {"this_property": ["Our DFT code, r²SCAN single point with density of states (12 atoms, 9×9×9 k-mesh, 16×16×16 k-mesh for the density of states): 53 s on 16 vCPUs (Intel Xeon)."]}}